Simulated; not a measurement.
{"formula": "CoGa4", "space_group": "R-3m", "property": "surface energy and work function", "of": {"face": "(0 0 0 1)", "termination": "Ga, with Ga at 1.64 Å and Co at 2.40 Å beneath it as cut"}, "method": {"name": "r²SCAN on a slab", "program": "dft", "known_error": "In our r²SCAN tests, work functions were 0.2 eV too low on average and up to 0.7 (37 faces of 16 crystals), and five elements' mean surface energies within 21% of measurement; compounds' are untested."}, "notes": ["The surface stress is rough: in our test on one face of a metal, it went from 0.8 to 1.9 N/m with the mesh and the thickness.", "The cut breaks 22.6 Ga–Ga (2.67 Å) bonds per nm², for the two new faces together.", "The slab is bare and stoichiometric. A learned potential (PET-OMat) chose its cut and starting positions, from which r²SCAN relaxed it. A reconstruction may have been missed, and no other thickness was tried.", "The remaining notes are on the crystal's structure and ground state.", "r²SCAN puts the magnetic metals Cr, Fe and Co too low in energy beside many of their compounds, so one that has been made can seem unstable, most of all where that element is among its competing phases."], "caution": "Some of these results are doubtful; see the notes after them.", "structure": {"cell": {"a": 3.916, "c": 18.695}, "sites": [["Co", "3a", 0, 0, 0], ["Ga", "6c", 0, 0, 0.1285], ["Ga", "6c", 0, 0, 0.3743]], "relaxed_in": "r²SCAN", "starting_structure": "a calculated one from the Alexandria database", "slab": {"atoms": 20, "thickness_A": 12.5, "surface_cell": {"a": 3.92, "b": 6.78, "gamma": 90.0}}}, "values": {"surface_energy_J_per_m2": 1.21, "work_function_eV": 4.79, "tensile_surface_stress_averaged_over_directions_N_per_m": -0.3, "outer_atoms_move_out_from_slab_middle_A": {"Ga": {"least": -0.46, "greatest": 0.34}}}, "ground_state": {"method": "r²SCAN", "program": "dft", "energy_above_hull_meV_per_atom": 82, "magnetic_order": "none"}, "notes_on_the_results": {"notes": ["Relaxing doubles the face's cell.", "It moves Ga atoms by up to 2.3 Å, so the values are of a face that has rearranged, and may no longer end as it was cut.", "The remaining notes are on the crystal's structure and ground state.", "Another structure of this formula, one built by analogy with a form of MnGa₄, in space group Im-3m, lies 13 meV per atom below the crystal."]}, "run_times": {"this_property": ["The learned potential PET-OMat, first guess at the structure, which DFT may not use (5 atoms): 8 s on 4 vCPUs (Intel Xeon).", "The learned potential PET-OMat, screening and relaxations of candidate slabs, 4 runs (at most 112 atoms): from 52 s (1 face) to 3.6 min (13 faces) on 16 vCPUs (AMD EPYC), summing to 6.6 min.", "r²SCAN relaxation in a fixed cell (25 atoms, 60 k-points, cell with vacuum, 18 steps): 10 min on 4 vCPUs (Intel Xeon 6975P-C).", "r²SCAN single point, 2 runs: 64 s (5 atoms, 3,920 k-points) and 3.7 min (25 atoms, 196 k-points, cell with vacuum) on 4 vCPUs (Intel Xeon 6975P-C).", "r²SCAN relaxation in a fixed cell, 2 runs (60 k-points, cell with vacuum, 6 steps): 45 s (25 atoms) and 1.7 min (20 atoms) on 16 vCPUs.", "r²SCAN single point, 3 runs: from 27 s (20 atoms, 112 k-points, cell with vacuum) to 96 s (25 atoms, 126 k-points, cell with vacuum) on 16 vCPUs, summing to 2.9 min.", "r²SCAN single point (5 atoms, 2,646 k-points): 1.8 min on 4 vCPUs (Intel Xeon).", "Together these used 4.3 vCPU-hours.", "These runs were for 3 cuts of its faces together."]}}